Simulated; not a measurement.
{"formula": "Rh2AgSn4", "space_group": "R-3m", "property": "optical response and colour of a metal", "method": {"name": "r²SCAN", "program": "dft", "known_error": "In our tests on 21 metals, its reflectance near 633 nm missed the measured one by 4 percentage points in the median, but by 19 to 28 in copper, TiN and AuAl₂, and in an earlier test by 38 in VN."}, "notes": ["The spectrum is that of independent particles, without local fields or spin–orbit coupling. The free electrons' damping isn't calculated, but taken as 0.1 eV. The transitions between bands are smeared by 0.1 eV, and their lifetimes, which would smooth peaks and dips, are left out.", "A reflectance is a flat surface's at normal incidence, and the colour is that of its mirror reflection in daylight. They and ε are means over polarisations. The film is free-standing and has that mean ε, and the sunlight is AM1.5G. The sphere is far smaller than the wavelength, and a value for a range is a mean over photon energy.", "The lowest plasmon is taken as the first energy at which ε₁ rises through zero with an ε₂ under 2, or under 5 if that zero is sharp. The strongest peak of energy loss can lie far higher. Over 8 eV ε₁ often grazes zero, so the plasmon can be many eV wide, and another zero could have counted. Its energy hasn't been tested against measurement."], "structure": {"cell": {"a": 4.28, "c": 28.076}, "sites": [["Rh", "6c", 0, 0, 0.0989], ["Ag", "3a", 0, 0, 0], ["Sn", "6c", 0, 0, 0.1984], ["Sn", "6c", 0, 0, 0.3905]], "relaxed_in": "r²SCAN", "starting_structure": "a calculated one from the Alexandria database"}, "values": {"unscreened_plasma_energy_of_free_electrons_eV": 5.69, "least_unscreened_plasma_energy_over_polarisations_eV": 3.38, "polarisation_of_plasmon_and_onset": "across c", "lowest_plasmon_eV": 14.14, "interband_onset_eV": null, "reflectance_percent": {"450 nm": 52, "550 nm": 51, "633 nm": 55, "650 nm": 56}, "permittivity_at_633_nm": {"ε1": -2.9, "ε2": 14}, "interband_ε2": {"0.5 eV": 60, "0.75 eV": 41, "1 eV": 27, "1.25 eV": 20, "1.5 eV": 17, "2 eV": 13, "3 eV": 13, "5 eV": 6.6}, "plasmonic_quality_−ε1/ε2_at_633_nm": 0.21, "colour_CIELAB": {"L*": 77, "a*": 2, "b*": 0, "C*": 2}, "sunlight_absorbed_by_an_opaque_piece_percent": 38, "daylight_through_a_10_nm_film_percent": 30, "width_of_hyperbolic_range_eV": 0.0, "absorption_of_a_small_sphere_in_water_um2_per_um3": {"400 to 700 nm": 17, "700 to 1350 nm": 5.5}, "mean_interband_ε2_from_800_to_2500_nm": 31}, "ground_state": {"method": "r²SCAN", "program": "dft", "energy_above_hull_meV_per_atom": 59, "magnetic_order": "none"}, "notes_on_the_results": {"notes": ["The free electrons' plasma energy is 5.69 eV (6.6 across c and 3.4 along c). The plasmon is given for light polarised across c, where the crystal conducts best. That polarisation's ε₁ first rises through zero at 5.12 eV, but with an ε₂ of 5.4 that is too damped to count as a plasmon. The lowest zero that is sharp, or has little loss, is the plasmon at 14.14 eV.", "Up to 8 eV, the mean ε₂ of the transitions between bands has local peaks of 61 at 0.5 eV and 8.2 at 5.4 eV. For light polarised across c, the ε₂ of the transitions between bands is already over 1 at 0.3 eV, the lowest energy that is looked at, so no onset is given. A clear window, in which it stays under 1 just above the plasmon, is looked for only where the plasmon lies under 5 eV.", "At 633 nm, by axis, ε is −8.2 + 14i across c and 7.7 + 13i along c. Depending on the polarisation, it reflects 62% across c and 41% along c, a contrast of 21 points.", "Between 0.5 and 5 eV, a small sphere of it in water absorbs with its most prominent peak at 4.78 eV, where its cross-section for each volume is 70 μm² per μm³ and ε is −1.4 + 5.7i. The sphere's plasmon needs ε₁ near −3.5 and a small ε₂.", "From 1.32 eV to 3.96 eV, ε₁ is negative for one polarisation and positive for another, and that is the widest of several such stretches. But to count as hyperbolic it has to be larger in size than ε₂ in both, and no such range is 0.05 eV wide. Within that stretch it comes nearest at 1.96 eV, where ε is −8.1 + 14i across c and 7.7 + 13i along c."]}, "run_times": {"this_property": ["r²SCAN single point with independent-particle optics (7 atoms, 400 k-points, 110 bands, k·p interpolation between the k-points): 71 s on 4 vCPUs (AMD EPYC)."]}}